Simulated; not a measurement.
{"formula": "Ba4SrMn2O9", "space_group": "P321", "property": "effective masses", "method": {"name": "r²SCAN+U without spin–orbit coupling or phonons, as the bare bands' conductivity masses, averaged over each edge's carriers at 300 K", "program": "The DFT code and BoltzTraP2 26.3.1"}, "notes": ["A carrier's mass is the harmonic mean over directions.", "The distance to the next band is the least at one k-point, among the states within 0.1 eV of the edge.", "The moments are held in their order, which a real crystal may have lost at 300 K. Another order, even of nearly the same energy, can halve or double a heavy mass.", "These masses can depend strongly on the U, and with the same U two codes differed by a quarter in one of our tests. Real carriers in such a crystal may hop as small polarons, which are left out.", "The remaining notes are on the crystal's structure and ground state.", "In our tests on oxides, the gap in r²SCAN with a U missed measured ones by 0.5 eV on average, and was about as often too wide as too narrow.", "r²SCAN+U can choose the wrong magnetic order, or give one to a crystal that really has none."], "caution": "Some of these results are doubtful; see the notes after them.", "structure": {"cell": {"a": 10.116, "c": 8.438}, "sites": [["Ba", "3e", 0.3612, 0, 0], ["Ba", "3f", 0.3257, 0, 0.5], ["Ba", "6g", 0.0305, 0.6919, 0.7386], ["Sr", "1a", 0, 0, 0], ["Sr", "2d", "1/3", "2/3", 0.2474], ["Mn", "2c", 0, 0, 0.3472], ["Mn", "2d", "1/3", "2/3", 0.591], ["Mn", "2d", "1/3", "2/3", 0.9], ["O", "3f", 0.8567, 0, 0.5], ["O", "6g", 0.007, 0.1628, 0.2221], ["O", "6g", 0.1801, 0.5261, 0.7467], ["O", "6g", 0.1835, 0.6807, 0.0254], ["O", "6g", 0.1833, 0.6769, 0.4681]], "relaxed_in": "r²SCAN+U (U = 1.7 eV on Mn)", "starting_structure": "a guess, made by putting other elements into another crystal's structure, and relaxing or resizing it with learned potentials"}, "values": {"electron_mass_mₑ": 22, "electron_masses_by_direction_mₑ": {"in the ab plane": 24, "along c": 18}, "electron_density_of_states_mass_mₑ": 13, "effective_density_of_conduction_states_at_300_K_per_cm3": 1.1e+21, "conduction_bottom_at": "Γ", "distance_to_the_next_conduction_band_of_its_spin_eV": 0.0, "hole_mass_mₑ": 7.9, "hole_masses_by_direction_mₑ": {"in the ab plane": 20, "along c": 3.6}, "hole_density_of_states_mass_mₑ": 5.3, "effective_density_of_valence_states_at_300_K_per_cm3": 3.1e+20, "valence_top_at": "Γ", "distance_to_the_next_valence_band_of_its_spin_eV": 0.03}, "ground_state": {"method": "r²SCAN+U", "program": "dft", "energy_above_hull_meV_per_atom": 0, "magnetic_order": "antiferromagnetic"}, "notes_on_the_results": {"notes": ["Two bands of one spin meet at the conduction bottom, to within 5 meV.", "A check of the slopes at some points suggests that the interpolation makes the electrons about 12% too heavy."], "on_the_method": {"known_error": "We have no test on magnets or on bands as narrow as its electrons' and holes', whose masses depend strongly on the functional and the U, and whose real carriers often hop as small polarons."}}, "run_times": {"this_property": ["r²SCAN+U single point with band energies, 7 runs (48 atoms, 80 k-points, spin-polarised): from 66 s (bands at 16 k-points) to 6.8 min (bands at 160 k-points) on 16 vCPUs (AMD EPYC), summing to 31 min.", "BoltzTraP2, band interpolation and Boltzmann transport (48 atoms, 46 bands, 50 irreducible k-points): 7 s on 4 vCPUs (AMD EPYC).", "Together these used 8.3 vCPU-hours."]}}